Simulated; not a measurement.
{"film": "amorphous Ga–Zn oxide (Ga:Zn = 5:1)", "defect": "an oxygen vacancy", "method": "Plane-wave PAW DFT in VASP 6.6.1, with the potentials In_d, Ga_d_GW, Zn, O and H, at 450 eV, in a periodic amorphous cell of about 72 metal atoms, made self-consistent at the one k-point (¼, ¼, ¼). Each run begins with a rough one in PBEsol, which in a charged cell gives a BRMIX warning, as it starts from neutral atoms. Every run is a single point at a structure that r²SCAN relaxed in our DFT code, in a cell that a learned potential had quenched. A defect's structure is a minimum from a search about one site. It needn't be the lowest there, nor its charge the stable one. The cell has one defect for about 100 O, and a uniform background cancels any charge. Its O are matched to the perfect film's by the least movement, which also names any vacant site, and a distance from the defect is from the nearest of that site and its H. r²SCAN and LAK are meta-GGAs, and HSE06 is a screened hybrid. A shift is a core electron's binding energy, as XPS sees it, less its element's mean in the perfect cell. An initial-state shift has no hole, and is that of the depth of r²SCAN's 1s level, for the metals too. A shift with the hole comes from the cost in total energy of taking an electron from one atom's O 1s, In 3d, Ga 2p or Zn 2p shell and out of the cell, while the valence electrons relax, without spin, and the atoms and the other core electrons are held. That cost less the 1s level's depth is set against its mean over eight O, or two atoms of that metal, drawn at random from the perfect cell, and the difference is added to the initial-state shift. A defect's cell is aligned with the perfect one on the levels of the half of the atoms that lie furthest from the defect. The atoms described are any hydroxyl's O, the nearest metal to any H on metal and, where electrons are trapped, the nearby metal or pair of metals whose spheres gain most s electrons in r²SCAN. Beside an H, those must also match the metals that hold the electrons in our DFT code. If that leaves no O or no metal, the most changed one is added, which is that within 4 Å whose 1s level the defect moves most, up or down. In, Ga and Zn count as bonded to O within 2.65, 2.35 and 2.5 Å, and to H within 2.45, 2.2 and 2.25, and H to O within 1.3.", "film's_making": "The film is modelled by 8 cubic, periodic and stoichiometric cells of 174 atoms, with no surface and no hydrogen of their own. A learned potential cooled each from a melt, at 10 K/ps from 1,900 to 700 K, at no pressure. r²SCAN relaxed the cells to zero pressure, though a cube keeps a shear stress of about 1 GPa, and aged them: it put a vacancy (neutral, and +2) or a proton at each O, or a hydride beside each metal atom, relaxed, undid that and relaxed again, and kept any form that was over 0.04 eV lower with no O–O or metal–metal bond. A wider search can still find lower ones. A sputtered or ALD film isn't made so, and its structure may differ.", "known_errors": "An initial-state shift can have the wrong sign beside a defect: in our first 450 or so defects, r²SCAN's hole added 0.4 to 1.0 eV at a hydroxyl, and took 0.3 to 1.0 eV from a metal with trapped electrons, 0.2 ± 0.1 from a hydride's metal and 0.1 ± 0.2 from an O beside a vacancy. Beside a charged defect that was alone, with no free carriers, the shifts would be roughly 0.2 eV higher for each positive charge and lower for each negative one, which can be 100% of them, and that isn't added. The few drawn atoms leave the zero of the shifts with a hole unsure by about 0.04 eV, or 8% of a shift of 0.5 eV. In five defects' cells, a cutoff of 600 eV or four k-points moved r²SCAN's shifts by at most 0.01 eV, or 2% of their mean size. Between gases, such shifts were within about 5% of those of PySCF with all electrons, though each metal had only two or three gases. No larger cell was tried, and no second code has repeated a film.", "lab_check": "Against hydroxyls' measured O 1s shifts in eight crystalline hydroxides and oxyhydroxides, r²SCAN's were 14% (0.16 eV) off on average, mostly too small, which passes our bar of 25%. LAK's and HSE06's were 12% off. In amorphous InGaZnO₄, ZnGa₂O₄ and ZnAl₂O₄, seven separations of O 1s from a metal's line, less the same in that metal's own oxide, were 92% (0.23 eV) off in r²SCAN, which misses that bar, though the sources themselves scatter by 0.1 to 0.3 eV. The shifts of metal–metal bonds in GaSe and InSe had the right sign and were 33% too small, but are too few for a test. No shift at a vacancy or a hydride was checked.", "series": "XPS shifts: oxygen vacancies in amorphous Ga–Zn oxide (Ga:Zn = 5:1)", "cell": {"name": "cell 7, site 167", "atoms_with_no_defect": "Ga60 Zn12 O102", "side_Å": 12.86, "film's_density_g/cm³": 5.2}, "charge": "0", "metals_about_the_vacant_site_in_the_perfect_film": "Ga2Zn", "atoms_within_4_Å_of_the_defect_or_described_below,_by_their_numbers_in_this_cell,_xyz_in_Å": "the vacant site: 0.00 0.00 0.00; Ga 58: 0.71 -1.14 0.54; Ga 13: -1.52 -0.39 0.03; Zn 60: 1.34 1.68 0.71; O 118: 2.19 -0.10 1.01; O 168: 0.93 2.04 -1.19; O 98: -2.30 1.28 -0.16; O 87: 1.25 -2.14 -0.95; Ga 25: 1.61 0.64 -2.22; O 107: -1.83 -1.52 -1.52; O 84: 0.13 1.57 2.37; O 122: 0.12 -2.01 2.14; O 137: 0.33 -0.52 -2.90; Ga 30: -0.22 -2.33 -2.16; O 76: -2.66 -1.22 1.29; Zn 70: -1.99 2.10 -1.81; O 143: 3.22 0.23 -1.56; Ga 6: -1.61 -1.69 2.73; Ga 38: 1.19 0.87 3.68", "atoms": [{"line": "O 1s of atom 168", "is": "the most changed O within 4 Å", "neighbours_(and_how_many_O_each_metal_has)": "Ga at 1.87 Å (4 O), Ga at 1.87 Å (4 O), Zn at 1.97 Å (4 O)", "from_the_defect_Å": 2.53, "in_the_perfect_film": "Ga at 1.83 Å (4 O), Ga at 1.84 Å (4 O), Zn at 2.02 Å (5 O)", "moved_from_there_Å": 0.22, "initial-state_shift_in_r²SCAN_eV": 0.5, "of_which_the_change_from_the_perfect_film_eV": 0.49, "shift_with_the_hole_eV": {"r²SCAN": 0.38, "LAK": 0.4, "HSE06": 0.4}}, {"line": "Ga 2p of atom 13", "is": "a metal with a share of the trapped electrons", "neighbours": "O at 1.85, 1.90 and 1.94 Å; nearest metal Ga at 2.41 Å", "from_the_defect_Å": 1.57, "in_the_perfect_film": "O at 1.80, 1.82, 1.83 and 1.90 Å; nearest metal Ga at 2.86 Å", "moved_from_there_Å": 0.27, "s_electrons_gained_in_r²SCAN": 0.1, "initial-state_shift_in_r²SCAN_eV": -0.04, "of_which_the_change_from_the_perfect_film_eV": 0.09, "shift_with_the_hole_eV": {"r²SCAN": -0.4, "LAK": -0.47, "HSE06": -0.45}}, {"line": "Ga 2p of atom 58", "is": "a metal with a share of the trapped electrons", "neighbours": "O at 1.87, 1.87 and 1.91 Å; nearest metal Ga at 2.41 Å", "from_the_defect_Å": 1.45, "in_the_perfect_film": "O at 1.83, 1.83, 1.84 and 1.87 Å; nearest metal Zn at 2.92 Å", "moved_from_there_Å": 0.42, "s_electrons_gained_in_r²SCAN": 0.08, "initial-state_shift_in_r²SCAN_eV": 0.0, "of_which_the_change_from_the_perfect_film_eV": 0.19, "shift_with_the_hole_eV": {"r²SCAN": -0.34, "LAK": -0.43, "HSE06": -0.38}}], "other_atoms_within_4_Å": {"columns": "the atom (and its neighbours), its distance from the defect in Å, its initial-state shift in r²SCAN, and the change in that from the perfect film, in eV", "rows": ["Zn 60 (4 O, was 5 O) 2.27 0.45 0.52", "O 118 (Ga2Zn) 2.41 0.11 0.39", "O 98 (Ga2Zn) 2.63 -0.04 0.01", "O 87 (Ga2Zn) 2.65 -0.20 -0.03", "Ga 25 (4 O) 2.81 -0.02 0.11", "O 107 (Ga3) 2.82 0.07 -0.16", "O 84 (Ga2Zn) 2.85 0.26 0.20", "O 122 (Ga3) 2.94 0.22 -0.24", "O 137 (Ga3) 2.97 -0.02 0.06", "Ga 30 (5 O) 3.18 -0.36 -0.06", "O 76 (Ga3) 3.20 0.04 -0.26", "Zn 70 (4 O) 3.41 0.60 -0.09", "O 143 (Ga2, was Ga2Zn) 3.59 -0.57 -0.06", "Ga 6 (4 O) 3.59 -0.16 -0.14", "Ga 38 (4 O) 3.96 0.42 0.04"]}, "initial-state_shifts_in_r²SCAN_of_the_cell's_101_O": {"mean_change_from_the_perfect_film_of_the_10_within_4_Å_eV": 0.04, "greatest_eV": {"here": 0.87, "at_the_same_sites_in_the_perfect_film": 0.88}, "number_over_+0.8_eV": {"here": 3, "at_the_same_sites_in_the_perfect_film": 3}}, "mean_seconds_for_one_hole_on_16_vCPUs,_with_the_last_two_starting_from_r²SCAN's_orbitals": {"the start in PBEsol": 340, "r²SCAN": 398, "LAK": 462, "HSE06": 3722}, "run_times": ["r²SCAN ground state, with core levels and field gradients, in VASP, 2 runs (173 to 174 atoms): 693 to 826 s each on 16 vCPUs (AMD EPYC).", "single points with a core hole in r²SCAN, then LAK, then HSE06, in VASP, 3 runs (173 atoms): 4,460 to 5,288 s each on 16 vCPUs (AMD EPYC).", "LAK ground state, with core levels and field gradients, in VASP (173 atoms): 648 s on 16 vCPUs (AMD EPYC).", "HSE06 ground state, with core levels and field gradients, in VASP (173 atoms): 2,742 s on 16 vCPUs (Intel Xeon)."]}